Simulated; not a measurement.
{"film": "amorphous In–Ga–Zn oxide (In:Ga:Zn = 1:1:2)", "defect": "one added H", "method": "Plane-wave PAW DFT in VASP 6.6.1, with the potentials In_d, Ga_d_GW, Zn, O and H, at 450 eV, in a periodic amorphous cell of about 72 metal atoms, made self-consistent at the one k-point (¼, ¼, ¼). Each run begins with a rough one in PBEsol, which in a charged cell gives a BRMIX warning, as it starts from neutral atoms. Every run is a single point at a structure that r²SCAN relaxed in our DFT code, in a cell that a learned potential had quenched. A defect's structure is a minimum from a search about one site. It needn't be the lowest there, nor its charge the stable one. The cell has one defect for about 100 O, and a uniform background cancels any charge. Its O are matched to the perfect film's by the least movement, which also names any vacant site, and a distance from the defect is from the nearest of that site and its H. r²SCAN and LAK are meta-GGAs, and HSE06 is a screened hybrid. A quadrupole coupling, as NMR sees it, is C_Q = eQV_zz/h, where V_zz is the largest principal value in size of the electric field gradient at the nucleus, with the atoms at rest and no spin. η is that tensor's asymmetry, from 0 to 1, and near 1 the sign of C_Q means little. Q is 2.85783 for ²H, −25.58 for ¹⁷O, 772 for ¹¹⁵In, 107 for ⁷¹Ga and 122 for ⁶⁷Zn, in mb (Pyykkö, Mol. Phys. 116, 1328, 2018), the last good to 8%. The cores are frozen, so their polarisation is left out. The atoms described are any H, any hydroxyl's O, the nearest metal to any H on metal and, where electrons are trapped, the nearby metal or pair of metals whose spheres gain most s electrons in r²SCAN. Beside an H, those must also match the metals that hold the electrons in our DFT code. If that leaves no O or no metal, the most changed one is added, which is that within 4 Å whose 1s level the defect moves most, up or down. In, Ga and Zn count as bonded to O within 2.65, 2.35 and 2.5 Å, and to H within 2.45, 2.2 and 2.25, and H to O within 1.3.", "film's_making": "The film is modelled by 8 cubic, periodic and stoichiometric cells of 162 atoms, with no surface and no hydrogen of their own. A learned potential cooled each from a melt, at 30 K/ps from 1,900 to 700 K, at no pressure. Most compositions were cooled more slowly, but those like this one then tend to crystallise. r²SCAN relaxed the cells to zero pressure, though a cube keeps a shear stress of about 1 GPa, and aged them: it put a vacancy (neutral, and +2) or a proton at each O, or a hydride beside each metal atom, relaxed, undid that and relaxed again, and kept any form that was over 0.04 eV lower with no O–O or metal–metal bond. A wider search can still find lower ones. A sputtered or ALD film isn't made so, and its structure may differ.", "known_errors": "Against PySCF's r²SCAN with all electrons in 11 small molecules, the gradients at In, Ga and Zn were on average 10 to 12% too small with the usual potentials, and 2 to 4% with semicore ones, which free the next s and p shells. With either they were about 4% too small at O, and 3% too large at H. In four cells of amorphous InGaZnO₄, semicore potentials raised In's by 10%, Ga's by 9% and Zn's by 4%. No value here is corrected for that. In five defects' cells with the usual potentials, a cutoff of 600 eV or four k-points moved an element's in r²SCAN by under 1% on average. No larger cell was tried, and no second code has repeated a film.", "lab_check": "Against seven measured couplings of Zn, Ga and O in crystalline oxides and hydroxides, r²SCAN's median miss was 20%, which misses our bar of 15%, LAK's 20% and HSE06's 18%. r²SCAN's were 20 to 26% too small at three Ga, 43% at the one Zn, and up to 17% too large at three O. With semicore potentials, which we tried afterwards, its median miss was 18%. We found none at In or H, or in a film.", "series": "Quadrupole couplings: added H atoms in amorphous In–Ga–Zn oxide (In:Ga:Zn = 1:1:2)", "cell": {"name": "cell 3, site 109", "atoms_with_no_defect": "In18 Ga18 Zn36 O90", "side_Å": 12.61, "film's_density_g/cm³": 5.67}, "charge": "+1", "hydrogen_is": "a hydroxyl", "atoms_within_4_Å_of_the_defect_or_described_below,_by_their_numbers_in_this_cell,_xyz_in_Å": "H 162: 0.00 0.00 0.00; O 111: 0.29 0.15 0.93; O 74: -0.25 -0.84 -1.74; Zn 46: 0.47 -1.91 1.09; Zn 60: -1.32 0.98 1.85; Zn 50: 0.54 0.79 -2.33; O 117: 2.07 1.20 -1.22; In 14: 2.04 1.59 0.79; O 112: -1.17 -2.59 0.35; Zn 67: 1.30 -2.22 -1.64; O 155: -2.67 -0.35 1.61; O 157: 2.12 -2.41 0.15; O 144: -2.27 2.26 0.52; Ga 25: -1.93 -1.16 -2.44; O 109: -0.62 2.39 -2.42; O 129: 0.43 3.28 1.04; Zn 65: -3.32 0.95 -0.50; O 80: -3.22 -0.86 -1.16; In 7: -0.94 3.43 -0.62; Ga 31: -2.64 -2.24 1.40; Zn 68: -1.28 -3.55 -1.30", "nuclei": [{"nucleus": "²H of atom 162", "is": "a hydroxyl's H", "neighbours_(and_how_many_O_each_metal_has)": "nearest O at 0.988 and 1.95 Å; its O has Zn at 2.03 Å (4 O), Zn at 2.07 Å (4 O), In at 2.27 Å (6 O)", "C_Q_MHz": {"r²SCAN": 0.231, "LAK": 0.23, "HSE06": 0.232}, "η": {"r²SCAN": 0.03, "LAK": 0.03, "HSE06": 0.03}}, {"nucleus": "¹⁷O of atom 111", "is": "a hydroxyl's O", "neighbours_(and_how_many_O_each_metal_has)": "Zn at 2.03 Å (4 O), Zn at 2.07 Å (4 O), In at 2.27 Å (6 O); H at 0.988 Å", "from_the_defect_Å": 0.99, "in_the_perfect_film": "Zn at 1.91 Å (4 O), Zn at 1.93 Å (4 O), In at 2.09 Å (6 O)", "moved_from_there_Å": 0.52, "in_the_perfect_film_in_r²SCAN": {"C_Q_MHz": 4.51, "η": 0.15}, "C_Q_MHz": {"r²SCAN": -4.93, "LAK": -5.27, "HSE06": -4.97}, "η": {"r²SCAN": 0.24, "LAK": 0.23, "HSE06": 0.23}}, {"nucleus": "⁶⁷Zn of atom 46", "is": "the most changed metal within 4 Å", "neighbours": "O at 1.93, 1.94, 1.97 and 2.07 Å; nearest metal Zn at 2.87 Å", "from_the_defect_Å": 2.25, "in_the_perfect_film": "O at 1.93, 1.97, 2.03 and 2.03 Å; nearest metal Zn at 2.91 Å", "moved_from_there_Å": 0.27, "in_the_perfect_film_in_r²SCAN": {"C_Q_MHz": -15.1, "η": 0.96}, "C_Q_MHz": {"r²SCAN": 14.7, "LAK": 15.0, "HSE06": 15.1}, "η": {"r²SCAN": 0.64, "LAK": 0.65, "HSE06": 0.67}}], "other_atoms_within_4_Å": {"columns": "the atom (and its neighbours), its distance from the defect in Å, C_Q in MHz in the perfect film in r²SCAN, the same here in r²SCAN, LAK and HSE06, and η here in r²SCAN", "rows": ["O 74 (GaZn2) 1.95 5.12 4.01 3.74 4.14 0.63", "Zn 60 (4 O) 2.47 -16.8 -12.6 -12.9 -13.2 0.86", "Zn 50 (4 O) 2.52 14.8 -10.1 -10.2 -10.6 0.82", "O 117 (In2Zn) 2.68 4.65 4.85 4.51 5.09 0.45", "In 14 (6 O) 2.71 299 -305 -305 -324 0.36", "O 112 (GaZn2) 2.87 6.21 6.33 5.98 6.51 0.17", "Zn 67 (4 O) 3.05 15.2 15.3 15.7 15.7 0.96", "O 155 (InGaZn, was InGaZn2) 3.14 3.58 4.00 3.74 4.18 0.25", "O 157 (Zn4) 3.22 -2.43 -2.47 -2.29 -2.59 0.48", "O 144 (InZn3) 3.24 1.17 0.93 0.86 1.01 0.87", "Ga 25 (4 O) 3.32 -8.8 -6.5 -6.5 -6.8 0.58", "O 109 (In2Zn2) 3.46 2.30 2.54 2.36 2.75 0.69", "O 129 (In4) 3.47 -1.90 1.96 1.85 2.04 0.86", "Zn 65 (4 O, was 5 O) 3.49 -26.0 -24.1 -24.5 -25.1 0.79", "O 80 (Ga2Zn) 3.52 4.50 4.54 4.34 4.66 0.73", "In 7 (5 O) 3.61 180 162 161 171 0.75", "Ga 31 (5 O) 3.73 -19.9 -18.6 -18.7 -19.4 0.94", "Zn 68 (4 O) 4.00 18.9 20.1 20.6 20.5 0.46"]}, "run_times": ["r²SCAN ground state, with core levels and field gradients, in VASP, 2 runs (162 to 163 atoms): 491 to 593 s each on 16 vCPUs (AMD EPYC, Intel Xeon).", "LAK ground state, with core levels and field gradients, in VASP (163 atoms): 764 s on 16 vCPUs (Intel Xeon).", "HSE06 ground state, with core levels and field gradients, in VASP (163 atoms): 1,786 s on 16 vCPUs (AMD EPYC)."]}